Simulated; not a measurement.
{"step": "HN(CH3)2* → N(CH3)2* + H*", "face": "Ni₂Al₃(10-11)", "about": "Part of a network of reactions for the thermal atomic layer deposition of Ni2Al3 on itself. The slab was cut from the crystal at rev-vdW-DF2's lattice (a = 4.023, c = 4.895 Å), and is 8.5 Å thick, with its lowest 56% of atoms held and Al outermost. In rev-vdW-DF2 it had the lowest surface energy of 27 endings of 9 low-index faces that aren't polar, each in its smallest cell, at chemical potentials midway between those of the film's equilibria with its two neighbouring solids. In rev-vdW-DF2's tests of this slab with Cl, CO and an adatom, a finer k-mesh than the energies' moved an energy of adsorption by up to 0.01 eV (0.9%), a wider cell (where the site was the same) by 0.01 eV (0.9%), and more held layers by 0.04 eV (2.9%), where the percentages are of those energies' mean size.", "method": "Plane-wave PAW DFT in our DFT code. rev-vdW-DF2 made the structures and vibrations, from starts that learned potentials proposed, and r²SCAN+rVV10, optB88-vdW and RPBE are single points on those structures. optB88-vdW is close kin to rev-vdW-DF2, so their agreement shows little, and RPBE has no dispersion, so it binds large fragments too weakly. A star marks what is adsorbed. Each fragment is alone in its cell on a clean face, where a film that grows is crowded and rough. Energies are electronic, with no zero-point energy unless they say so. The slab is Al60Ni30, with its lowest 50 atoms held, in a cell of 1.21 nm² by 25 Å, with a dipole correction. Its k-mesh is 2×2 shifted for structures and 3×3 for energies, which are extrapolated from a Gaussian smearing of 0.2 eV. Each energy had a search for lower electronic states. rev-vdW-DF2's also tested for a magnet, and the other methods have spin only where it found one. Wavenumbers are with the slab held still, so by the reduced mass the stretch of a bond to one of its atoms is too low, by up to about half where that atom is much the lighter. Reactants and products are each at their lowest found, and apart, from runs that aren't among those timed here. Free molecules and solids were relaxed in rev-vdW-DF2 too, in cells and meshes of their own, and each method has one cutoff for them and the slab. Atoms count as bonded within 1.22 times the sum of their covalent radii plus 0.1 Å, and hollows of different stacking aren't told apart.", "search": "The learned potential PET-MAD began 18 scans and 40 guesses with the bonds half made, and refined the lowest, which it also tried at 24 other places. Another learned potential climbed from 32 copies of the lowest tops. DFT tried 2 of the lowest paths, and a lower one may exist. Moves between sites and conformers are taken to be faster than the step. One calculator jumped between all these structures, which is the likely cause of any warning on its trajectory's energy.", "known_errors": ["Against 15 barriers of small molecules on Ru, Rh, Ir and NiAl, derived from measurements (three are those of functionals that match molecular beams, one of them RPBE), the mean absolute error was 0.41 eV (46% of the mean size) in rev-vdW-DF2, 0.50 (55%) in r²SCAN+rVV10, 0.35 (39%) in optB88-vdW and 0.16 (18%) in RPBE. On average rev-vdW-DF2 put the 7 from the gas 0.56 eV (77%) too low, the 5 splittings on the surface 0.29 eV (31%) too low and the 3 recombinations 0.28 eV (22%) too high. In rev-vdW-DF2, 29 differences between them of over 0.2 eV (0.87 on average) were 58% off, and 86% had the right sign. So rev-vdW-DF2 missed our pass mark (0.2 eV and 25%, with differences under 50% off and 85% right in sign). RPBE met it. Trends between faces are barely tested. No measured case had a halogen, a precursor or a large ligand, or was on Mo or a silicide.", "A random 162 steps were searched again on PET-MAD alone, about three times as hard and from another seed. In rev-vdW-DF2 its top was over 0.1 eV lower (about 14% of a typical barrier) in 24, and that much higher in 11. Only 10 of the lower ones were converged saddles that lead to the products, and those were at most 0.5 eV lower.", "As a test of the program alone, VASP made r²SCAN+rVV10 single points on the same structures for 1099 steps of smaller fragments without spin. Its barriers differed from our DFT code's by a mean 0.004 eV (0.6% of their mean size), and by at most 0.03."], "outcome": "The top is a saddle that was converged on DFT's forces, with a negative curvature along its mode. DFT relaxations from its two sides gave the structures before and after it. Those could stop at 0.05 eV/Å, so either may be a shelf and no true minimum.", "top_above_the_reactants_eV": {"rev-vdW-DF2": 0.78, "r²SCAN+rVV10": 0.91, "optB88-vdW": 0.75, "RPBE": 0.85, "range": "0.16 eV, 19% of their mean size (0.16 eV without RPBE)"}, "top_above_the_free_molecule_eV": {"rev-vdW-DF2": -0.55, "r²SCAN+rVV10": -0.52, "optB88-vdW": -0.62, "RPBE": 0.18, "range": "0.80 eV, 171% of their mean size (0.10 eV without RPBE)", "signs": "differ, but only by RPBE's"}, "reaction_energy_eV": {"rev-vdW-DF2": -0.65, "r²SCAN+rVV10": -0.66, "optB88-vdW": -0.73, "RPBE": -0.59, "range": "0.14 eV, 21% of their mean size (0.08 eV without RPBE)", "signs": "agree"}, "rates": {"about": "By transition-state theory, at kT/h over the highest in free energy of the top and the two sides, with no tunnelling, diffusion or count of equivalent paths. Where two fragments meet, a constant is per site, and is to be multiplied by both coverages. The adsorbate's atoms vibrate harmonically on a rigid slab, with imaginary modes and those under 50 cm⁻¹ raised to that, which understates the entropy of what is loosely bound.", "°C": [200, 300, 400], "forward": {"rev-vdW-DF2_zero_point_change_to_the_top_eV": -0.25, "rev-vdW-DF2_prefactor_over_the_top_at_300_°C_per_s": "1.1e+13", "log10_rate_constant_per_s": {"rev-vdW-DF2": [7.3, 8.4, 9.2], "r²SCAN+rVV10": [6.0, 7.3, 8.2], "optB88-vdW": [7.6, 8.7, 9.4], "RPBE": [6.6, 7.8, 8.6], "range": [1.6, 1.4, 1.2], "range_without_RPBE": [1.6, 1.4, 1.2]}}, "backward": {"rev-vdW-DF2_zero_point_change_to_the_top_eV": -0.07, "rev-vdW-DF2_prefactor_over_the_top_at_300_°C_per_s": "5.0e+13", "log10_rate_constant_per_s": {"rev-vdW-DF2": [-0.9, 1.7, 3.5], "r²SCAN+rVV10": [-2.4, 0.5, 2.5], "optB88-vdW": [-1.5, 1.2, 3.1], "RPBE": [-1.0, 1.6, 3.5], "range": [1.5, 1.2, 1.0], "range_without_RPBE": [1.5, 1.2, 1.0]}}, "from_the_gas": {"about": "Of an ideal gas that is trapped at every collision, and then either leaves or takes this step, on 15 sites a nm².", "collisions_per_site_and_s_at_10_Pa": [12000.0, 11000.0, 10000.0], "log10_chance_per_collision": {"rev-vdW-DF2": [0.0, 0.0, 0.0], "r²SCAN+rVV10": [0.0, 0.0, 0.0], "optB88-vdW": [0.0, 0.0, 0.0], "RPBE": [-4.3, -4.1, -3.9], "range": [4.3, 4.1, 3.9], "range_without_RPBE": [0.0, 0.0, 0.0]}}}, "in_rev-vdW-DF2": {"apart": {"HN(CH3)2*": "N to 1 Al", "N(CH3)2*": "N to 2 Al", "H*": "H to 1 Al"}, "along_the_path": {"before": {"eV_against_the_top_on_the_structures_mesh": -0.82, "parting_N5–H6_Å": 1.04, "bonded": "N to 1 Al"}, "top": {"eV_against_the_top_on_the_structures_mesh": 0.0, "parting_N5–H6_Å": 1.52, "bonded": "N to 1 Al; H to 1 Al"}, "after": {"eV_against_the_top_on_the_structures_mesh": -0.84, "parting_N5–H6_Å": 3.01, "bonded": "N to 1 Al; H to 1 Al"}}, "at_the_top": {"bonds_to_the_slab_Å": {"N5–Al(s)": [1.95], "H6–Al(s)": [1.82]}, "own_bonds_Å": {"C1–N5": 1.46, "N5–C7": 1.46}, "bader_charge_e": -0.91, "bader_charges_e": {"C1": 0.33, "N5": -1.22, "C7": 0.32}, "work_function_eV": {"clean": 3.87, "with_it": 3.61}, "largest_move_of_a_slab_atom_Å": 0.37, "wavenumbers_cm-1": "1206i 65 95 100 127 165 238 256 327 492 814 906 1026 1064 1066 1135 1152 1201 1374 1399 1408 1425 1428 1440 2871 2890 2926 2943 2947 2963", "structure_Å": "C1 0.00 0.00 2.89; H2 0.04 0.93 2.29; H3 -1.05 -0.17 3.20; H4 0.61 0.18 3.79; N5 0.53 -1.12 2.12; H6 1.95 -0.75 1.75; C7 0.70 -2.30 2.97; H8 -0.27 -2.75 3.24; H9 1.30 -3.06 2.45; H10 1.23 -2.03 3.90; Al(s) 0.10 -1.33 0.24; Al(s) 2.97 -0.56 0.25"}}, "notes": ["No barrier was sought between the gas and its adsorbed state."], "run_times": ["a search for a fragment's poses with the learned potential PET-MAD (100 atoms): 636 s on 16 vCPUs (AMD EPYC).", "a search for a step's saddles with the learned potential PET-MAD (100 atoms): 653 s on 16 vCPUs (AMD EPYC).", "rev-vdW-DF2 search for a saddle and its ends in our DFT code, with the learned potential PET-MAD choosing the steps (100 atoms): 1,336 s on 16 vCPUs (Intel Xeon).", "rev-vdW-DF2 relaxation of a slab in our DFT code (90 atoms): 31 s on 16 vCPUs (AMD EPYC).", "rev-vdW-DF2 single point on a slab in our DFT code, with a search for lower electronic states, 3 runs (90 to 100 atoms): 43 to 650 s each on 16 vCPUs (AMD EPYC, Intel Xeon).", "r²SCAN+rVV10 single point on a slab in our DFT code, with a search for lower electronic states, 2 runs (90 to 100 atoms): 135 to 250 s each on 16 vCPUs (AMD EPYC, Intel Xeon).", "optB88-vdW single point on a slab in our DFT code, with a search for lower electronic states, 2 runs (90 to 100 atoms): 32 to 104 s each on 16 vCPUs (AMD EPYC, Intel Xeon).", "RPBE single point on a slab in our DFT code, with a search for lower electronic states, 2 runs (90 to 100 atoms): 30 to 42 s each on 16 vCPUs (AMD EPYC).", "searches for saddles and their ends with a learned potential, and not DFT (100 atoms): 26 s on one shared H100.", "rev-vdW-DF2 force constants of an adsorbate by finite differences in our DFT code, 2 runs (100 atoms): 358 to 372 s each on 16 vCPUs (AMD EPYC)."]}